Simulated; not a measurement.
{"material": "amorphous Sb₃₀Ge₁₁Se₅₉", "family": "infrared chalcogenide glasses", "design": {"base": "Se", "second": "Sb", "second_percent": 30, "third": "Ge", "third_percent": 11, "fourth": null, "fourth_percent": 0}, "nominal_atomic_percent": {"Ge": 11.0, "Sb": 30.0, "Se": 59.0}, "method": "One cell of this glass, which learned potentials quenched from the melt and DFT then relaxed. One cell's values scatter about the glass's. The melts were cooled under a load, which was chosen to bring six trial glasses near their measured densities. So fast a quench leaves more disorder than a real glass has, and the composition may really crystallise or unmix. VASP then calculated the cells in r²SCAN+rVV10 at one k-point, without spin. A cell counts as relaxed if no force is over 0.15 eV/Å. A learned potential proposes how the ions follow a strain or a field, and directions in which it slides are pinned. That can leave one cell's modulus a fifth too high. The moduli are Voigt's averages, an upper bound. Neighbours are counted within 0.4 Å of the sum of their covalent radii but not across four-membered rings, and their means are over the atoms. The mean bond length averages each kind of bond's median. The formation energy is from the elements' crystals and molecules, whose runs had their own cutoff and k-meshes, with no correction. The electrons' responses are plain r²SCAN's. The spectrum is of independent electrons on a finer mesh, with the empty bands raised by HSE06's shift. Tauc's line is fitted where α is 100,000 to 400,000 per cm. The index is at 1550 nm, from that spectrum alone. The index leaves out the defects' absorption, below the Tauc gap or under 0.25 eV in r²SCAN. A nearly gapless cell's index can be a fifth from the others'.", "check_against_measurements": {"summary": "Against measurements on chalcogenide films and glasses, this method's mean error, and its root-mean-square error in a change, were: density 3% low and 4% (32 cases, and 1 with no value); Young's modulus 14% low and 20% (32 cases); index 7% high and 11% (18 cases); dielectric constant κ 4% high and 24% (8 cases, and 2 with no value); Tauc gap 22% low and 29% (27 cases). Over amorphous materials of all sorts, they were 1% high and 2% for 50 bond lengths, and 1% high and 13% for 53 coordination numbers. Between like materials the Tauc gap did no better than predicting no change. There were too few cases to judge dielectric constant κ. No formation energy or thermal conductivity was compared.", "properties": {"density": {"bar": "met", "least_change_taken_as_resolved": "10%"}, "Young's modulus": {"bar": "missed, with an error in a change of 20%, against a bar of 13% and 44% for predicting no change", "least_change_taken_as_resolved": "22%"}, "refractive index": {"bar": "missed, with an error in a change of 11%, against a bar of 3.5% and 22% for predicting no change", "least_change_taken_as_resolved": "13%"}, "mean bond length": {"bar": "missed, with an error in a change of 2.7% among films, against a bar of 2% and 22% for predicting no change", "least_change_taken_as_resolved": "4%"}, "mean coordination number": {"bar": "missed, with an error in a change of 13% (15% among films), against a bar of 10% and 69% for predicting no change", "least_change_taken_as_resolved": "17%"}}, "failed": {"Tauc gap, between like materials": "an error in a change of 29%, against a bar of 9% and 24% for predicting no change"}}, "atoms_in_the_cell": {"Ge": 11, "Sb": 30, "Se": 59}, "density_g_per_cm3": 4.928, "youngs_modulus_gpa": 19.34, "mean_coordination": 2.54, "mean_bond_length_angstrom": 2.561, "formation_energy_ev_per_atom": -0.18, "bulk_modulus_gpa": 15.587, "shear_modulus_gpa": 7.478, "failures": [], "structure_from_the_learned_potential": {"cubic_cell_side_angstrom": 14.441, "positions_angstrom": {"Ge": [[6.524, 5.915, 11.988], [12.18, 3.876, 9.578], [5.346, 12.554, 11.969], [5.662, 5.639, 3.514], [4.671, 3.023, 7.705], [8.026, 4.864, 6.234], [2.247, 5.205, 2.625], [0.817, 6.642, 0.207], [12.269, 11.438, 13.081], [2.724, 0.828, 5.617], [11.916, 10.719, 2.178]], "Sb": [[12.872, 1.797, 12.223], [9.85, 6.182, 11.541], [8.92, 6.026, 1.469], [12.875, 3.359, 2.325], [3.094, 0.47, 13.528], [7.256, 13.717, 0.783], [4.484, 10.686, 8.693], [3.479, 8.236, 11.869], [12.924, 10.362, 9.209], [6.68, 8.858, 0.43], [9.456, 2.769, 0.621], [1.023, 10.979, 11.953], [14.318, 2.689, 4.789], [12.776, 7.633, 0.67], [10.143, 13.405, 4.493], [13.448, 8.89, 5.256], [9.287, 11.25, 10.477], [1.65, 11.782, 4.647], [7.205, 13.566, 8.008], [10.471, 6.866, 3.822], [11.896, 14.198, 0.978], [9.795, 1.623, 7.251], [6.305, 1.956, 10.91], [4.307, 10.679, 2.497], [5.882, 8.258, 6.05], [1.065, 2.86, 8.951], [13.895, 7.73, 8.639], [3.404, 4.225, 13.125], [6.0, 12.506, 4.009], [10.095, 11.032, 6.283]], "Se": [[10.226, 5.144, 9.175], [13.962, 9.77, 1.568], [1.084, 8.518, 6.769], [4.67, 8.145, 8.375], [13.847, 12.981, 13.865], [4.713, 4.816, 10.881], [10.426, 1.235, 13.173], [7.223, 13.895, 11.384], [4.36, 4.193, 2.176], [9.752, 12.883, 8.428], [13.867, 1.417, 0.876], [5.31, 1.915, 13.406], [1.478, 1.003, 3.618], [11.219, 12.704, 11.394], [1.281, 0.707, 7.499], [10.925, 4.87, 0.201], [4.451, 6.162, 5.458], [6.738, 11.105, 7.309], [13.299, 9.426, 12.279], [9.064, 8.059, 14.297], [6.591, 7.843, 2.871], [1.579, 6.328, 12.353], [2.834, 4.521, 8.03], [5.118, 12.491, 14.32], [11.992, 1.516, 9.705], [8.199, 4.318, 12.447], [6.869, 3.91, 8.142], [3.155, 9.663, 4.654], [1.849, 2.356, 12.19], [7.918, 0.319, 5.762], [3.647, 13.068, 5.797], [5.372, 6.743, 13.935], [7.696, 7.39, 10.576], [2.582, 9.847, 13.7], [7.968, 11.683, 2.208], [1.319, 4.894, 4.756], [12.941, 4.378, 11.791], [8.236, 7.19, 6.612], [10.564, 11.176, 0.248], [10.194, 3.875, 5.996], [10.37, 9.544, 3.638], [1.913, 9.421, 10.043], [10.67, 1.806, 2.743], [2.349, 7.469, 1.849], [4.623, 2.238, 5.486], [5.666, 10.384, 11.066], [2.265, 12.269, 2.19], [12.665, 12.697, 3.283], [13.694, 4.334, 7.8], [12.702, 11.191, 6.639], [5.762, 0.283, 2.614], [12.064, 7.347, 6.751], [11.727, 0.405, 6.035], [3.226, 13.429, 11.345], [12.929, 6.533, 3.054], [4.406, 1.224, 9.28], [10.577, 9.266, 9.48], [0.888, 4.295, 0.869], [7.465, 4.195, 4.02]]}}, "structure_relaxed_by_dft": {"cubic_cell_side_angstrom": 14.534, "positions_angstrom": {"Ge": [[6.436, 5.929, 12.059], [12.34, 3.822, 10.039], [5.846, 12.723, 11.685], [5.524, 5.499, 3.601], [4.641, 3.078, 7.729], [7.97, 4.759, 6.261], [2.135, 5.386, 2.5], [0.713, 6.855, 0.063], [12.33, 11.591, 13.131], [2.589, 0.922, 5.732], [11.469, 11.016, 2.08]], "Sb": [[13.013, 1.519, 12.575], [9.834, 6.22, 11.903], [8.859, 5.909, 1.644], [12.93, 3.498, 2.245], [2.977, 14.314, 13.589], [7.506, 13.778, 0.671], [4.56, 10.735, 8.428], [3.371, 8.307, 11.889], [13.09, 10.341, 9.384], [6.498, 8.686, 0.515], [9.499, 2.674, 0.675], [1.309, 11.353, 12.075], [14.354, 2.943, 4.786], [12.766, 7.87, 0.588], [10.514, 13.602, 4.68], [13.533, 8.917, 5.299], [9.572, 11.412, 10.781], [1.622, 11.825, 4.629], [7.125, 13.31, 7.991], [10.526, 6.754, 3.94], [12.072, 14.22, 1.416], [9.741, 1.536, 7.689], [6.539, 2.169, 10.787], [4.376, 11.06, 2.486], [5.916, 8.187, 6.013], [1.169, 2.842, 9.21], [14.201, 7.75, 8.673], [3.616, 3.705, 13.099], [5.989, 13.041, 3.929], [10.161, 10.981, 6.213]], "Se": [[10.386, 5.084, 9.597], [13.696, 10.008, 1.614], [1.139, 8.807, 6.8], [4.752, 8.166, 8.352], [13.829, 13.036, 14.233], [4.665, 4.823, 10.9], [10.476, 1.181, 13.341], [7.613, 14.286, 11.252], [4.203, 4.236, 2.132], [9.65, 12.744, 8.454], [13.943, 1.43, 0.9], [5.482, 1.88, 13.171], [1.42, 1.227, 3.697], [11.643, 12.889, 11.258], [1.135, 0.777, 7.589], [10.868, 4.858, 0.238], [4.346, 6.164, 5.504], [6.622, 11.149, 6.578], [13.623, 9.718, 12.325], [8.958, 8.006, 0.101], [6.623, 7.584, 2.935], [1.412, 6.626, 12.298], [2.736, 4.494, 7.987], [6.043, 12.0, 13.932], [12.22, 1.48, 9.928], [8.098, 4.409, 12.757], [6.584, 4.411, 8.161], [3.27, 9.813, 4.513], [1.777, 1.746, 12.551], [7.924, 0.386, 6.084], [3.527, 13.26, 5.786], [5.14, 6.718, 13.944], [7.75, 7.44, 10.8], [2.781, 10.042, 13.762], [8.041, 11.972, 2.448], [1.275, 5.124, 4.674], [13.228, 4.152, 12.224], [8.31, 7.096, 6.436], [10.39, 10.944, 14.237], [10.09, 3.708, 6.253], [10.297, 9.38, 3.706], [2.049, 9.797, 10.045], [10.76, 2.019, 2.909], [2.258, 7.651, 1.725], [4.555, 2.248, 5.528], [6.252, 10.705, 10.439], [2.197, 12.452, 2.184], [13.008, 13.308, 3.729], [13.812, 4.355, 8.246], [12.74, 11.133, 6.727], [5.621, 0.344, 2.065], [12.351, 7.234, 6.845], [11.782, 0.455, 6.494], [3.601, 13.32, 11.235], [12.923, 6.62, 2.92], [4.533, 1.295, 9.293], [10.733, 9.312, 9.752], [0.81, 4.489, 0.722], [7.287, 3.981, 4.112]]}}, "run_times": ["melt and quench on a learned NEP in LAMMPS, and an anneal on PET-MAD-S 1.6, 6 runs (100 atoms): 703 to 1,019 s each on 4 vCPUs (AMD EPYC, Intel Xeon).", "r²SCAN+rVV10 relaxation in VASP, 6 runs (100 atoms): 694 to 2,453 s each on 16 vCPUs (AMD EPYC, Intel Xeon).", "r²SCAN response to a field in VASP, 4 runs (100 atoms): 1,309 to 2,782 s each on 16 vCPUs (AMD EPYC, Intel Xeon).", "r²SCAN+rVV10 force constants in VASP, 4 runs (100 atoms): 508 to 839 s each on 16 vCPUs (AMD EPYC, Intel Xeon).", "r²SCAN+rVV10 elastic constants in VASP, 6 runs (100 atoms): 622 to 2,221 s each on 16 vCPUs (AMD EPYC, Intel Xeon).", "HSE06 levels in VASP, 4 runs (100 atoms): 199 to 405 s each on 16 vCPUs (AMD EPYC).", "r²SCAN optical spectrum in VASP, 4 runs (100 atoms): 424 to 895 s each on 16 vCPUs (AMD EPYC, Intel Xeon)."]}